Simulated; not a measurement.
{"conductor": "Ru (hcp)", "space_group": "P6_3/mmc (194)", "shape": "a free-standing (0001) film", "atoms_in_the_bare_cut's_repeat": "Ru14", "cover_on_the_upper_face": "H", "nominal_thickness_nm_at_r²SCAN's_lattice": 2.99, "series": ["The (0001) films of Ru (hcp), with H on the upper face", "Covers on the 2.99 nm (0001) film of Ru (hcp)"], "about": "The ballistic conductance counts the channels that are open along the current, with the atoms at rest. It's the most that this perfect periodic structure could pass, with ideal contacts, and isn't a resistivity: a real line conducts far less once it's longer than a mean free path, and roughness can scatter its surface's states most.", "method": "Plane-wave PAW DFT in VASP, in r²SCAN, PBEsol and RPBE, at 450 eV, with the datasets H and Ru_pv, about 13 Å of vacuum and no dipole correction. The structure is r²SCAN's, and in PBEsol and RPBE it's scaled evenly to that method's own bulk volume, without being relaxed again. The self-consistent run, which gives the work function, has a Gaussian smearing of 0.06 eV, and k-points that span 60 Å or more. In its fixed potential we took the bands and their slopes at 170 k-points in r²SCAN. Our own script then continued each level linearly across its cell of that mesh, found the chemical potential at 300 K, and averaged the number of open channels over the electrons' energies. The bulk's values are calculated likewise, along the same direction. The nominal thickness is that of a layer that holds the conductor's atoms at the bulk's mean volume for an atom. The adsorption energy is over the bare film and half of a molecule of H2, at 0 K and with no zero-point energy, so a negative one binds. 1 fΩ m² is 10⁻¹⁵ Ω m², and one quantum is 77.5 µS.", "structure_found_by": "It's a flat cut through the crystal. It keeps r²SCAN's bulk lattice along its plane, in the shortest repeat. PBEsol relaxed all its atoms, both as cut and from a shaken start with no symmetry. The shaken one ended no lower, to within 6 meV, so r²SCAN then relaxed the other. Longer repeats and other packings weren't searched, so it needn't be the lowest form, and a real film might reconstruct or break up. One H atom in each 2 of those repeats was then set on the upper face at 6 places in turn, and the whole film was shaken and relaxed in PBEsol. Those ended up to 0.06 eV apart, and r²SCAN relaxed the lowest, in any symmetry that it nearly had and that cost it no energy. It did the same for the next that was over 0.02 eV higher, and this is the lower of the two. Other coverages, other orders and starts beneath the face weren't tried. The cover has one atom in every 2 repeats of the bare film, or 7.9 per nm². It's perfectly ordered, so it changes the bands but scatters nothing. Its atoms lie 2.7 Å apart, in rows that are 4.7 Å apart and run at 60° to [11-20] and 30° to [1-100]. r²SCAN's relaxation has 0.1 eV of smearing, and k-points that span 40 Å or more. With those it also tried a start with parallel moments and one with mixed signs. No moment of 0.1 μB stayed that lowers the cell by 3 meV, so the final runs start with no spin.", "tests": "Our sums gave free electrons' exact conductance within 1% in one, two and three dimensions, but they can miscount at a node or a small gap, usually upwards, unless the mesh there is very fine. Several metals' bulk conductances are within about 1% of those that a second code, our DFT code, gave by another method, and CoSi's and CuAl2's within 3%. A finer mesh moved most tested bulks' by at most about 1%. In seven films, of Cu, Ru, Mo, NiAl, MoP, CoSi and NbAs, a cutoff of 600 eV, 5 Å more vacuum, denser k-points or a finer mesh for the bands moved r²SCAN's conductance by at most 1.1%, its excess energy by 0.4% and its work function by 0.03 eV (0.7%). ", "lab_check": "The conductance hasn't been checked against measurements. The work functions missed our check, on 24 clean faces of ten elements, in films of 1.5 nm or more, against Derry, Kern and Worth's recommended values (as arXiv:1902.07811 quotes them). On average r²SCAN's were 0.28 eV (5.9%) off, PBEsol's 0.20 eV (4.2%) and RPBE's 0.41 eV (8.7%), mostly too low, where our mark was 5%. Their changes between faces were 38 to 43% off, against a mark of 35%, though about 89% had the right sign.", "results": {"r²SCAN": {"ballistic_conductance_along": {"[11-20]": {"in_quanta_of_2e2_over_h_per_nm_of_width": 53.9, "per_area_of_the_cross_section_per_fOhm_m2": 1.4, "the_bulk's_per_fOhm_m2": 1.46, "over_the_bulk's": 0.96, "over_the_bare_film's": 0.93, "quanta_with_the_chemical_potential_shifted_by_eV": {"-0.2": 49.1, "-0.1": 51.4, "+0.1": 54.6, "+0.2": 55.4}, "conductivity_over_the_bulk's_if_all_states_had_one_lifetime": 0.791}, "[1-100]": {"in_quanta_of_2e2_over_h_per_nm_of_width": 54.3, "per_area_of_the_cross_section_per_fOhm_m2": 1.41, "the_bulk's_per_fOhm_m2": 1.41, "over_the_bulk's": 1.0, "over_the_bare_film's": 0.956, "quanta_with_the_chemical_potential_shifted_by_eV": {"-0.2": 50.7, "-0.1": 52.7, "+0.1": 54.8, "+0.2": 54.9}, "conductivity_over_the_bulk's_if_all_states_had_one_lifetime": 0.833}}, "density_of_states_at_the_chemical_potential_per_eV_and_atom_of_the_conductor": 0.923, "the_bulk's_density_of_states": 0.771, "mean_of_the_two_faces'_work_functions_eV": 5.04, "adsorption_energy_eV_per_atom": -0.65}, "PBEsol": {"lengths_scaled_by": 0.9942, "ballistic_conductance_along": {"[11-20]": {"in_quanta_of_2e2_over_h_per_nm_of_width": 53.9, "per_area_of_the_cross_section_per_fOhm_m2": 1.41, "the_bulk's_per_fOhm_m2": 1.47, "over_the_bulk's": 0.958, "over_the_bare_film's": 0.931, "quanta_with_the_chemical_potential_shifted_by_eV": {"-0.2": 49.8, "-0.1": 51.3, "+0.1": 55.0, "+0.2": 55.9}, "conductivity_over_the_bulk's_if_all_states_had_one_lifetime": 0.793}, "[1-100]": {"in_quanta_of_2e2_over_h_per_nm_of_width": 54.3, "per_area_of_the_cross_section_per_fOhm_m2": 1.42, "the_bulk's_per_fOhm_m2": 1.42, "over_the_bulk's": 1.0, "over_the_bare_film's": 0.958, "quanta_with_the_chemical_potential_shifted_by_eV": {"-0.2": 51.5, "-0.1": 52.8, "+0.1": 55.1, "+0.2": 55.4}, "conductivity_over_the_bulk's_if_all_states_had_one_lifetime": 0.837}}, "density_of_states_at_the_chemical_potential_per_eV_and_atom_of_the_conductor": 0.92, "the_bulk's_density_of_states": 0.777, "mean_of_the_two_faces'_work_functions_eV": 5.14, "adsorption_energy_eV_per_atom": -0.8}, "RPBE": {"lengths_scaled_by": 1.0099, "ballistic_conductance_along": {"[11-20]": {"in_quanta_of_2e2_over_h_per_nm_of_width": 53.5, "per_area_of_the_cross_section_per_fOhm_m2": 1.38, "the_bulk's_per_fOhm_m2": 1.43, "over_the_bulk's": 0.959, "over_the_bare_film's": 0.93, "quanta_with_the_chemical_potential_shifted_by_eV": {"-0.2": 48.8, "-0.1": 50.6, "+0.1": 54.5, "+0.2": 55.2}, "conductivity_over_the_bulk's_if_all_states_had_one_lifetime": 0.788}, "[1-100]": {"in_quanta_of_2e2_over_h_per_nm_of_width": 53.9, "per_area_of_the_cross_section_per_fOhm_m2": 1.38, "the_bulk's_per_fOhm_m2": 1.38, "over_the_bulk's": 1.0, "over_the_bare_film's": 0.956, "quanta_with_the_chemical_potential_shifted_by_eV": {"-0.2": 50.6, "-0.1": 52.0, "+0.1": 54.6, "+0.2": 54.6}, "conductivity_over_the_bulk's_if_all_states_had_one_lifetime": 0.831}}, "density_of_states_at_the_chemical_potential_per_eV_and_atom_of_the_conductor": 1.01, "the_bulk's_density_of_states": 0.845, "mean_of_the_two_faces'_work_functions_eV": 4.86, "adsorption_energy_eV_per_atom": -0.46}}, "agreement_on_the_conductance_per_area": {"[11-20]": {"range_across_methods_as_percent_of_their_mean": 2, "it_is": "below the bulk's in every method"}, "[1-100]": {"range_across_methods_as_percent_of_their_mean": 2, "it_is": "within 3% of the bulk's in at least one method"}}, "inside_the_film": {"about": "In r²SCAN. The shares of the conductance along [11-20] weigh each state by its projections on the atoms' spheres, which favour d orbitals.", "layers": 14, "spacings_of_the_top_layers_in_the_bulk_and_here_A": [[2.132, 2.077], [2.132, 2.13], [2.132, 2.151]], "the_cover": {"atoms_per_nm2": 7.9, "height_over_the_conductor's_highest_atom_A": 1.04, "bonds_within_1.25_times_its_shortest_A": {"Ru": [1.87, 1.87, 1.93]}, "percent_of_the_conductance": 0.1}, "percent_of_the_conductance_by_layer_from_the_top": [["Ru2", 9.0], ["Ru2", 6.1], ["Ru2", 6.4], ["Ru2", 6.9], ["Ru2", 6.9], ["Ru2", 6.8], ["Ru2", 7.2], ["Ru2", 7.1], ["Ru2", 6.8], ["Ru2", 7.0], ["Ru2", 7.0], ["Ru2", 6.8], ["Ru2", 6.4], ["Ru2", 9.5]], "surface_states": {"about": "States with over three quarters of their weight within 5 Å of the outermost atoms. We haven't tested which of them are topological.", "percent_of_the_conductance": 3, "percent_of_the_atoms_that_lie_there": 38}}, "structure_in_r²SCAN": {"repeat_A": [[4.063, 2.3457, 0.0], [-1.3543, 2.3458, 0.0]], "currents'_directions": {"[11-20]": [1.0, 0.0, 0.0], "[1-100]": [0.0, -1.0, 0.0]}, "atoms_A": [["Ru", 2.709, 1.58, 7.553], ["Ru", 1.356, 0.798, 9.603], ["Ru", 2.71, 1.58, 11.742], ["Ru", 1.357, 0.8, 13.89], ["Ru", 2.71, 1.58, 16.023], ["Ru", 1.358, 0.8, 18.152], ["Ru", 2.711, 1.581, 20.288], ["Ru", 1.36, 0.801, 22.426], ["Ru", 2.713, 1.582, 24.562], ["Ru", 1.359, 0.801, 26.691], ["Ru", 2.714, 1.583, 28.823], ["Ru", 1.361, 0.801, 30.981], ["Ru", 2.72, 1.586, 33.091], ["Ru", 1.377, 0.811, 35.173], ["Ru", 4.062, 3.925, 7.553], ["Ru", 2.71, 3.144, 9.602], ["Ru", 4.064, 3.926, 11.741], ["Ru", 2.712, 3.145, 13.889], ["Ru", 4.064, 3.926, 16.023], ["Ru", 2.712, 3.146, 18.152], ["Ru", 4.064, 3.926, 20.29], ["Ru", 2.714, 3.147, 22.427], ["Ru", 4.066, 3.927, 24.563], ["Ru", 2.717, 3.148, 26.694], ["Ru", 4.065, 3.927, 28.829], ["Ru", 2.718, 3.149, 30.974], ["Ru", 4.072, 3.93, 33.123], ["Ru", 2.712, 3.146, 35.196], ["H", -0.014, 0.008, 36.235]]}, "run_times": ["r²SCAN relaxation of a bulk crystal, in VASP, 2 runs (2 atoms): 24 to 67 s each on 16 vCPUs (AMD EPYC).", "r²SCAN bands of a bulk crystal, in VASP (2 atoms): 178 s on 16 vCPUs (AMD EPYC).", "PBEsol relaxation of a bulk crystal, in VASP, 2 runs (2 atoms): 9 to 29 s each on 16 vCPUs (AMD EPYC).", "PBEsol bands of a bulk crystal, in VASP (2 atoms): 74 s on 16 vCPUs (AMD EPYC).", "RPBE relaxation of a bulk crystal, in VASP, 2 runs (2 atoms): 18 to 44 s each on 16 vCPUs (AMD EPYC, Intel Xeon).", "RPBE bands of a bulk crystal, in VASP (2 atoms): 67 s on 16 vCPUs (AMD EPYC).", "PBEsol relaxation of a film, in VASP, 2 runs (14 atoms): 751 to 1,420 s each on 16 vCPUs (AMD EPYC).", "r²SCAN relaxation of a film, in VASP (14 atoms): 1,174 s on 16 vCPUs (AMD EPYC).", "r²SCAN single point of a film, in VASP, 3 runs (14 atoms): 983 to 2,124 s each on 16 vCPUs (AMD EPYC, Intel Xeon).", "r²SCAN bands of a film, in VASP, 2 runs (14 atoms): 1,431 to 3,417 s each on 16 vCPUs (AMD EPYC, Intel Xeon).", "r²SCAN single point of a bulk crystal, in VASP (2 atoms): 41 s on 16 vCPUs (AMD EPYC).", "single point or bands in VASP, with no result, 2 runs: 1,535 to 1,971 s each on 16 vCPUs (AMD EPYC).", "PBEsol bands of a film, in VASP (14 atoms): 793 s on 16 vCPUs (Intel Xeon).", "PBEsol single point of a bulk crystal, in VASP (2 atoms): 17 s on 16 vCPUs (AMD EPYC).", "RPBE bands of a film, in VASP (14 atoms): 729 s on 16 vCPUs (Intel Xeon).", "RPBE single point of a bulk crystal, in VASP (2 atoms): 25 s on 16 vCPUs (Intel Xeon).", "PBEsol relaxation of a film, in VASP, 8 runs (29 atoms): 253 to 8,377 s each on 32 vCPUs (AMD EPYC, Intel Xeon).", "PBEsol relaxation of a film, in VASP, which ended unfinished (29 atoms): 16,004 s on 32 vCPUs (Intel Xeon).", "r²SCAN relaxation of a film, in VASP, 2 runs (29 atoms): 6,339 to 7,244 s each on 32 vCPUs (AMD EPYC, Intel Xeon).", "r²SCAN single point of a film, in VASP, 4 runs (29 atoms): 3,879 to 52,139 s each on 32 vCPUs (AMD EPYC, Intel Xeon).", "r²SCAN bands of a film, in VASP (29 atoms): 14,735 s on 32 vCPUs (Intel Xeon).", "r²SCAN relaxation of a molecule, in VASP, 2 runs (2 atoms): 26 to 31 s each on 16 vCPUs (AMD EPYC).", "r²SCAN single point of a molecule, in VASP (2 atoms): 12 s on 16 vCPUs (AMD EPYC).", "PBEsol bands of a film, in VASP (29 atoms): 3,407 s on 32 vCPUs (Intel Xeon).", "PBEsol single point of a film, in VASP (14 atoms): 837 s on 16 vCPUs (Intel Xeon).", "PBEsol relaxation of a molecule, in VASP, 2 runs (2 atoms): 6 to 11 s each on 16 vCPUs (AMD EPYC, Intel Xeon).", "PBEsol single point of a molecule, in VASP (2 atoms): 7 s on 16 vCPUs (AMD EPYC).", "RPBE bands of a film, in VASP (29 atoms): 4,080 s on 32 vCPUs (Intel Xeon).", "RPBE single point of a film, in VASP (14 atoms): 681 s on 16 vCPUs (AMD EPYC).", "RPBE relaxation of a molecule, in VASP, 2 runs (2 atoms): 6 to 25 s each on 16 vCPUs (AMD EPYC).", "RPBE single point of a molecule, in VASP (2 atoms): 8 s on 16 vCPUs (AMD EPYC)."]}